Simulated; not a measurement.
{"formula": "Ni3Rh8", "space_group": "C2/m", "property": "Bader charges", "method": {"name": "r²SCAN, with Bader's analysis of the density", "program": "our DFT code", "known_error": "In our tests on over 100 crystals, our DFT code's and VASP's mean charges of an element differed by 0.01 e in the median, and by about 0.3 e at most, in perchlorates, where our DFT code's match a calculation with all the electrons."}, "notes": ["Sites are numbered by element in the order of the structure's list, and are given only where an element's atoms differ by 0.05 e or more.", "A Bader charge is not an oxidation state: in a salt it's usually smaller, and in an alloy it also counts how the atoms share the space.", "Our own script averages the atoms' charges, and gives any maximum of the density on a bond between two like atoms of a non-metal or metalloid to those atoms.", "Electrons between the atoms, as in an electride, count as an atom's unless the density has a maximum there.", "The remaining notes are on the crystal's structure and ground state.", "r²SCAN can give a metal moments that are too large, or that the real one lacks, and can choose the wrong order."], "caution": "The crystal's structure or ground state is in some doubt; see the notes after the results.", "structure": {"cell": {"a": 8.353, "b": 3.743, "c": 9.529, "beta": 105.45}, "sites": [["Ni", "2a", 0, 0, 0], ["Ni", "4i", 0.4531, 0, 0.1773], ["Rh", "4i", 0.0926, 0, 0.6417], ["Rh", "4i", 0.1784, 0, 0.2675], ["Rh", "4i", 0.2755, 0, 0.913], ["Rh", "4i", 0.3653, 0, 0.547]], "relaxed_in": "r²SCAN", "starting_structure": "a calculated one from the Alexandria database"}, "values": {"mean_charges_e": {"Ni": 0.21, "Rh": -0.08}, "charges_of_unlike_sites_e": {"Rh1": -0.04, "Rh2": -0.1, "Rh3": -0.16, "Rh4": -0.03}, "mean_basin_volumes_Å3": {"Ni": 10.6, "Rh": 14.0}}, "ground_state": {"method": "r²SCAN", "program": "our DFT code", "energy_above_hull_meV_per_atom": 40, "magnetic_order": "antiferromagnetic"}, "repeats": [{"of": "Bader's analysis", "report": ["The program critic2 divided VASP's r²SCAN density of our DFT code's structure among the atoms by Bader's method.", "Against our DFT code on the same structure, VASP finds moments that differ by up to 0.96 μB.", "Bader charges, in e, as each element's mean: Ni +0.18 and Rh −0.07.", "Where an element's atoms differ, their charges by site are: Rh1 −0.02, Rh2 −0.08, Rh3 −0.14 and Rh4 −0.02."]}], "notes_on_the_results": {"notes": ["The remaining notes are on the crystal's structure and ground state.", "The ground state leaves out spin–orbit coupling, which is strong on Rh, and can change or remove the moments, and with them the order and any gap."]}, "run_times": {"this_property": ["Our DFT code, r²SCAN single point with Bader charges (22 atoms, 392 k-points, spin-polarised): 5.1 min on 16 vCPUs (Intel Xeon)."]}}